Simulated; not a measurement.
{"formula": "LiBa2AlGe2", "space_group": "Ibam", "property": "Bader charges", "method": {"name": "r²SCAN, with Bader's analysis of the density", "program": "our DFT code", "known_error": "In our tests on over 100 crystals, our DFT code's and VASP's mean charges of an element differed by 0.01 e in the median, and by about 0.3 e at most, in perchlorates, where our DFT code's match a calculation with all the electrons."}, "notes": ["A Bader charge is not an oxidation state: in a salt it's usually smaller, and in an alloy it also counts how the atoms share the space.", "Our own script averages the atoms' charges, and gives any maximum of the density on a bond between two like atoms of a non-metal or metalloid to those atoms.", "Electrons between the atoms, as in an electride, count as an atom's unless the density has a maximum there."], "structure": {"cell": {"a": 6.554, "b": 15.273, "c": 6.491}, "sites": [["Li", "4a", 0, 0, 0.25], ["Ba", "8j", 0.2387, 0.1614, 0], ["Al", "4b", 0.5, 0, 0.25], ["Ge", "8j", 0.2313, 0.4044, 0]], "relaxed_in": "r²SCAN", "starting_structure": "a calculated one from the Alexandria database"}, "values": {"mean_charges_e": {"Li": 0.85, "Ba": 1.14, "Al": 1.3, "Ge": -2.22}, "mean_basin_volumes_Å3": {"Li": 3.9, "Ba": 31.1, "Al": 11.9, "Ge": 42.2}}, "ground_state": {"method": "r²SCAN", "program": "our DFT code", "energy_above_hull_meV_per_atom": 0, "magnetic_order": "none"}, "run_times": {"this_property": ["Our DFT code, r²SCAN single point with Bader charges (12 atoms, 288 k-points): 15 s on 16 vCPUs (Intel Xeon)."]}}